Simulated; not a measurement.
{"formula": "Ag2BiSbSe4", "space_group": "Imma", "property": "point defect", "of": {"defect": "Co on Sb's site"}, "method": {"name": "HSE06 supercell at one k-point, with the atoms held where r²SCAN left them after a search in PBEsol, and corrected for its size", "program": "VASP 6.6.1, with our DFT code for the band gap and the permittivities, and pydefect 0.10.1 for the correction", "known_error": "Twelve levels of V to Ni in five semiconductors, none an oxide or halide, lay 0.2 eV too near the valence band on average and up to 0.75."}, "notes": ["Charges from +2 to −4 were calculated, in a supercell of 64 atoms whose images lie 11.6 Å apart. There, at one mean-value k-point, away from Γ, VASP relaxed 43 defect structures with PBEsol, and then, with r²SCAN, the best at each charge that the defect held. A relaxation stops, often at its first step in the second functional, once it is predicted to gain under 4 meV more in the first or 8 meV in the second, and that gain is counted. One that runs out of steps may have up to 50 meV left. The size correction (after Kumagai and Oba) uses a static permittivity of 80 to over 200 by axis.", "Where Co has a partly filled d or f shell, its levels are less sure, since its structures and spins come from semilocal functionals, and a hybrid too can misplace such a shell.", "An electron that might trap itself beside it wasn't sought. Only the nearest neighbours are listed, so longer bonds may be left out.", "The remaining notes are on the crystal's structure and ground state.", "r²SCAN puts Cu's and Ag's filled d levels too high, so such a compound's gap is typically 0.6 to 1.1 eV too narrow, and can close."], "caution": "Some of these results are doubtful; see the notes after them.", "structure": {"cell": {"a": 8.181, "b": 8.224, "c": 11.604}, "sites": [["Ag", "4a", 0, 0, 0], ["Ag", "4c", 0.25, 0.25, 0.25], ["Bi", "4b", 0, 0, 0.5], ["Sb", "4d", 0.25, 0.25, 0.75], ["Se", "8h", 0, 0.0015, 0.246], ["Se", "8i", 0.2419, 0.25, 0.0007]], "relaxed_in": "r²SCAN", "starting_structure": "a calculated one from the Alexandria database"}, "values": {"host_band_gap_eV": 0.66, "stable_charges": [0, -1], "further_charges_may_be_stable": true, "transition_levels": [{"charges": "0/-1", "above_valence_band_eV": null, "below_conduction_band_eV": null}]}, "ground_state": {"method": "r²SCAN", "program": "our DFT code", "energy_above_hull_meV_per_atom": 18, "magnetic_order": "none"}, "notes_on_the_results": {"notes": ["VASP then ran HSE06 on five of the defect's structures and on the perfect cell, with the atoms held. Those are the states that were stable in r²SCAN or might become so, with any other spin that lay lowest in PBEsol but that neither of the two could hold, and the hybrid hasn't tested any other charge. The valence-band top is the perfect cell's highest level, moved by r²SCAN's step from its k-point to the true top, and the gap of 0.7 eV is HSE06's by our DFT code. These values leave out spin–orbit coupling, which narrows the ground state's gap by 0.08 eV.", "As the Fermi level rises through the gap, the defect's charge goes from 0 to −1. (0/−1) isn't settled: at a charge of 0, a further hole may well be held like the one before it, but this method can't show by how much. It isn't known whether the defect can turn positive.", "Counting from the valence-band top, the study from r²SCAN's energies, in the same gap, has (0/−1) not settled.", "At a charge of −1, with three unpaired electrons and 92% of the atoms' spin on one Co, it has 5 Se at 2.57 to 2.68 Å, where Sb had 6 Se at 2.91 Å (of which 1 Se is now 3.36 Å away), and lies 0.3 Å off the site.", "These further numbers aren't settled. By HSE06's own states, at 0, −1, −2 and −3, (0/−1) lies 0.37 eV inside the valence band."]}, "run_times": {"this_property": ["Our DFT code, HSE06 single point with band energies (16 atoms, 48 k-points, bands at 9 k-points): 6.2 min on 16 vCPUs (Intel Xeon).", "Our DFT code, HSE06 single point (16 atoms, 48 k-points): 3.6 min on 16 vCPUs (Intel Xeon).", "Our DFT code, r²SCAN single point with band energies (16 atoms, 48 k-points, bands at 4 k-points): 32 s on 4 vCPUs (Intel Xeon).", "Our DFT code, r²SCAN DFPT Γ-point phonons, permittivity and Born charges with their ground state (16 atoms, 72 k-points, 7×7×7 k-mesh for the density and further k-points of its own for the field's response): 9.0 min on 16 vCPUs (Intel Xeon).", "Our DFT code, r²SCAN DFPT Γ-point phonons with their ground state (16 atoms, 6×6×6 k-mesh): 6.0 min on 16 vCPUs (Intel Xeon).", "pydefect, finite-size charge corrections, 50 runs: 2 to 5 s each on 4 vCPUs, summing to 2.1 min.", "Its runs, timed or not, include those on the perfect crystal, and the semilocal search for the defect's structures."]}}